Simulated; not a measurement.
{"formula": "Fe3(PO4)2·8H2O", "space_group": "C2/m", "property": "Bader charges", "method": {"name": "r²SCAN+U+rVV10 (U = 2.5 eV on Fe), with Bader's analysis of the density", "program": "our DFT code", "known_error": "In our tests on over 100 crystals, our DFT code's and VASP's mean charges of an element differed by 0.01 e in the median, and by about 0.3 e at most, in perchlorates, where our DFT code's match a calculation with all the electrons."}, "notes": ["Sites are numbered by element in the order of the structure's list, and are given only where an element's atoms differ by 0.05 e or more.", "A Bader charge is not an oxidation state: in a salt it's usually smaller, and in an alloy it also counts how the atoms share the space.", "Our own script averages the atoms' charges, and gives any maximum of the density on a bond between two like atoms of a non-metal or metalloid to those atoms.", "The remaining notes are on the crystal's structure and ground state.", "In our tests on oxides, the gap in r²SCAN with a U missed measured ones by 0.5 eV on average, and was about as often too wide as too narrow.", "r²SCAN+U+rVV10 can choose the wrong magnetic order, or give one to a crystal that really has none."], "caution": "The crystal's structure or ground state is in some doubt; see the notes after the results.", "structure": {"cell": {"a": 10.027, "b": 13.078, "c": 4.693, "beta": 104.25}, "sites": [["Fe", "2a", 0, 0, 0], ["Fe", "4g", 0, 0.3862, 0], ["H", "8j", 0.0399, 0.2137, 0.2894], ["H", "8j", 0.1295, 0.0845, 0.6343], ["H", "8j", 0.1317, 0.2971, 0.49], ["H", "8j", 0.1905, 0.1318, 0.9463], ["P", "4i", 0.3135, 0, 0.3753], ["O", "4i", 0.1563, 0, 0.3676], ["O", "4i", 0.3919, 0, 0.6985], ["O", "8j", 0.103, 0.1196, 0.7984], ["O", "8j", 0.1045, 0.2695, 0.29], ["O", "8j", 0.157, 0.4014, 0.7803]], "relaxed_in": "r²SCAN+U+rVV10 (U = 2.5 eV on Fe)", "starting_structure": "a measured one from the Crystallography Open Database"}, "values": {"mean_charges_e": {"Fe": 1.53, "H": 0.63, "P": 3.86, "O": -1.4}, "charges_of_unlike_sites_e": {"O1": -1.53, "O2": -1.56, "O3": -1.27, "O4": -1.25, "O5": -1.54}, "mean_basin_volumes_Å3": {"Fe": 9.6, "H": 1.7, "P": 2.8, "O": 14.8}}, "ground_state": {"method": "r²SCAN+U+rVV10", "program": "our DFT code", "energy_above_hull_meV_per_atom": 0, "magnetic_order": "ferrimagnetic", "kind_of_order_is_decided_in_this_method": false}, "notes_on_the_results": {"notes": ["The remaining notes are on the crystal's structure and ground state.", "The magnetic order is undecided, since the lowest states are too close to rank with confidence.", "In rougher runs, whose k-points may differ, another magnetic order has nearly the lowest one's energy, and a gap in r²SCAN+U+rVV10 that is about 0.4 eV narrower."]}, "run_times": {"this_property": ["Our DFT code, r²SCAN+U+rVV10 single point with Bader charges (37 atoms, 160 k-points, spin-polarised): 70 s on 16 vCPUs (AMD EPYC)."]}}